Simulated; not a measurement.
{"material": "amorphous SiO₂/largely crystalline HfO₂ with an oxide layer of 50% La and 50% W, at 10.9×10¹⁴ cations/cm²", "family": "thinner and thicker dipole layers between amorphous silica and largely crystalline hafnia", "design": {"dopant": "W", "codopant": "La", "share": 50, "cations": 12}, "added_cations_1e14_per_cm2": {"La": 5.44, "W": 5.44}, "method": "Learned potentials made this structure. NEP89 quenched the two films, and PET-MAD relaxed them, and then, with every mass set to 25 u, melted the middle of the stack at 5000 K, held it at 3200 K for 4.5 ps, cooled it to 1400 K in 9 ps and then to 100 K, and relaxed it. r²SCAN at 500 eV (PAW, Γ point, dipole correction) then relaxed it for up to 12 steps, towards 0.12 eV/Å. Atoms tagged 0 stayed where the potentials put them, and those tagged 2 moved as one body. The undoped stacks' and crystalline oxides' values were calculated beforehand in the DFT code, with the same PAW files. A threshold shift is the vacuum step of a blank, which is the same stack with a layer of HfO₂, less this stack's. The blank's layer has as many cations as this one. What HSE06 adds to the blank is taken from a blank with eight. No cell was tested for whether bonds still join the silica to the hafnia.", "check_against_measurements": "At this dose the method failed its check. With La, Al and Y, mean shifts from the blank were 0.37 V off, where predicting no shift gives 0.29, though the three came out in the measured order. From the stack with no layer, which wasn't the check's zero, they were 0.20 V off. The measured values were interpolated or scaled from other doses, and the other elements and quantities are unchecked at this one. Measured with La alone, in other stacks: −55 mV for each 10¹⁴/cm² (Suarez-Segovia et al., IEEE Electron Device Letters), and −0.35 V from a cap of unknown dose (Sato et al., VLSI Symposium 2008). No measured shift was compared for W.", "limits": "There is no silicon channel, gate metal or fixed charge, and the layer was put at the interface by hand. The potentials have no explicit long-range electrostatics. PET-MAD's energies favour large dipoles more than r²SCAN's do, so it probably exaggerates differences between layers. The slab's free faces can set its gap. The melt's height is fixed by an assumed volume for each oxide, which the added thickness mostly repeats.", "note": "This is one small glass. Its step scatters from glass to glass by 0.6 to 1.2 V, depending on the layer, so only the mean of many is a prediction. A state's shares are as the DFT code divides it among the atoms, and another division would give other shares.", "zero_of_the_shifts": "The blank only adds HfO₂ to HfO₂, which should shift nothing, yet its vacuum step lies 0.41 ± 0.05 V from that of the stack with no layer, for an unknown cause. So the zero of these shifts is unsure by about that much, and those from the blank were mostly more negative than the measured ones.", "threshold_shift_of_all_cells_V": {"mean": -0.725, "standard_error": 0.071, "cells": 125, "mean_from_the_stack_with_no_layer": -0.318}, "r2SCAN": {"vacuum_step_hafnia_less_silica_eV": 1.753, "slab_gap_eV": 2.462, "highest_filled_state_shares": {"Si": 0.0, "O": 0.95, "Hf": 0.05, "W": 0.0, "La": 0.0}, "lowest_empty_state_shares": {"Si": 0.01, "O": 0.41, "Hf": 0.01, "W": 0.53, "La": 0.05}, "threshold_shift_V": -2.492, "largest_force_left_eV_per_angstrom": 0.108, "dopants": {"La": {"effective_coordination_number": 6.24, "oxygen_bond_angstrom": 2.468, "share_of_its_oxygens_on_Si": 0.21, "share_of_its_oxygens_on_Hf": 0.53}, "W": {"effective_coordination_number": 4.54, "oxygen_bond_angstrom": 1.839, "share_of_its_oxygens_on_Si": 0.21, "share_of_its_oxygens_on_Hf": 0.39}}, "Si_O_Si_bridges": 43, "oxygens_on_one_Si": 10, "O_O_bonds": 0}, "structure_from_the_learned_potentials": {"cell_angstrom": [10.5, 10.5, 33.0], "elements": "Si O O Si Si Si Si O O Si Si O Si O O O O O O Si O O Si O O O O Si O Si O Si O O O O O O Si O O O Si O Si O Si Si O Si O Si Si O O Si O O O O O O O Si O Si O O O O O O O O O O Hf O O O O O O Hf Hf O Hf Hf Hf Hf O Hf O O Hf Hf Hf O O O O O O Hf Hf O O O O O O O Hf O O Hf O O O O O Hf O Hf O O O O O O O Hf O Hf O Hf Hf O O O Hf O Hf Hf O W O O O O La O O O O La O O W W W O O La La La O O O O O O W O O O O O O O O W La", "tags": "111001111100101010001101100110101000101010111000011100101001101101110101111211211211111112111211211121221121112122111221211122121221121121112211111111111111111111111111111111111111111", "positions_angstrom": [[0.083, 10.483, 11.202], [3.6, 4.534, 10.659], [5.486, 0.402, 14.163], [3.596, 3.694, 6.673], [5.059, 10.08, 8.493], [6.501, 2.25, 12.076], [10.17, 4.272, 15.042], [9.897, 9.254, 12.0], [10.366, 1.343, 12.067], [0.523, 6.173, 13.036], [6.963, 6.134, 8.26], [6.933, 4.547, 8.551], [8.925, 8.353, 12.927], [4.485, 0.013, 5.282], [5.149, 3.141, 12.326], [4.47, 0.942, 7.797], [1.684, 10.242, 10.868], [0.477, 1.61, 7.94], [4.698, 9.013, 7.345], [1.615, 8.083, 7.132], [9.58, 3.273, 13.88], [10.273, 6.117, 9.379], [4.222, 6.594, 6.626], [5.723, 5.83, 11.518], [9.329, 3.806, 9.866], [10.227, 4.294, 7.282], [6.672, 10.283, 8.659], [5.111, 10.464, 12.664], [1.453, 2.387, 13.939], [5.058, 1.201, 6.279], [7.238, 2.155, 13.508], [3.952, 9.093, 5.881], [9.909, 0.054, 9.747], [4.401, 7.62, 5.345], [2.312, 8.982, 5.922], [0.42, 6.954, 7.059], [0.749, 5.286, 14.35], [8.428, 6.353, 7.558], [3.029, 3.519, 9.509], [5.656, 6.439, 7.368], [9.588, 6.907, 13.272], [4.059, 3.789, 8.22], [3.118, 0.501, 10.681], [3.079, 1.964, 10.009], [7.8, 3.451, 9.45], [4.502, 2.638, 5.829], [7.608, 0.792, 7.76], [0.862, 3.185, 7.757], [8.03, 2.126, 8.632], [7.121, 6.657, 11.168], [1.625, 7.278, 12.715], [9.774, 5.174, 10.591], [9.959, 5.845, 7.798], [2.048, 3.235, 6.657], [8.356, 5.648, 11.228], [10.395, 0.1, 8.194], [6.867, 7.076, 9.608], [1.39, 3.783, 9.184], [3.802, 5.15, 6.024], [4.118, 9.93, 9.852], [3.675, 0.588, 12.185], [8.996, 0.065, 7.331], [9.104, 5.09, 15.905], [4.648, 4.602, 11.94], [0.916, 9.347, 7.933], [10.446, 1.923, 13.59], [7.111, 3.057, 10.845], [6.177, 0.7, 11.656], [6.688, 1.162, 6.444], [0.377, 5.157, 11.751], [2.917, 7.122, 7.54], [4.853, 8.881, 12.774], [3.803, 0.019, 23.589], [9.668, 4.639, 20.882], [0.666, 6.673, 22.87], [6.756, 0.24, 27.718], [8.761, 8.478, 18.858], [6.633, 8.634, 19.131], [8.686, 6.017, 26.077], [9.553, 8.45, 16.896], [1.304, 3.767, 23.221], [9.95, 3.976, 25.336], [9.087, 10.128, 19.892], [3.579, 8.951, 19.942], [7.831, 2.004, 18.59], [0.433, 1.353, 20.841], [2.248, 0.377, 21.824], [2.608, 6.978, 22.477], [0.236, 2.366, 24.448], [5.283, 5.817, 26.587], [6.254, 5.966, 24.768], [5.609, 2.302, 24.79], [8.773, 5.195, 23.216], [3.596, 9.408, 26.545], [5.449, 9.614, 22.792], [10.329, 5.916, 24.72], [7.622, 7.595, 25.371], [4.154, 2.689, 23.437], [2.157, 10.359, 19.548], [4.728, 7.838, 21.727], [6.668, 4.818, 27.561], [3.238, 4.129, 15.524], [0.388, 7.518, 25.841], [5.516, 9.859, 26.527], [9.339, 6.676, 21.85], [6.408, 8.179, 23.761], [7.43, 2.683, 25.628], [3.262, 7.854, 24.089], [6.248, 4.659, 21.453], [3.961, 5.478, 22.969], [2.008, 2.48, 25.462], [2.729, 2.231, 21.239], [2.76, 0.552, 25.29], [6.081, 7.887, 26.697], [1.22, 9.049, 15.145], [5.863, 6.371, 22.779], [6.707, 2.581, 23.057], [6.401, 0.272, 24.91], [4.642, 4.104, 25.564], [6.149, 5.918, 14.312], [3.529, 6.548, 27.089], [3.013, 4.1, 24.386], [7.911, 2.235, 20.605], [8.868, 0.531, 21.628], [8.564, 9.274, 25.989], [9.908, 0.808, 25.433], [0.47, 0.206, 17.124], [8.92, 2.404, 27.667], [7.403, 6.911, 21.429], [1.856, 5.643, 25.055], [4.476, 1.294, 26.114], [0.79, 3.341, 21.37], [4.147, 4.195, 19.193], [8.198, 0.932, 26.548], [9.838, 9.84, 22.838], [10.174, 9.301, 24.75], [8.322, 4.059, 26.762], [9.106, 7.596, 23.913], [1.414, 0.863, 23.552], [2.209, 8.7, 21.464], [2.479, 7.675, 25.845], [1.474, 9.607, 25.593], [8.024, 3.697, 22.112], [1.055, 1.431, 18.824], [3.601, 6.828, 19.456], [6.151, 9.944, 17.918], [5.328, 5.755, 16.81], [4.304, 10.421, 21.095], [7.463, 3.938, 18.551], [7.769, 2.166, 16.266], [3.527, 7.408, 11.801], [4.253, 9.423, 18.038], [10.008, 0.733, 14.619], [3.73, 7.049, 15.079], [6.007, 0.96, 19.013], [6.184, 5.828, 19.27], [0.524, 3.383, 16.118], [1.35, 3.542, 19.376], [6.373, 1.911, 15.236], [2.288, 2.624, 15.687], [10.286, 9.765, 15.778], [6.95, 0.035, 21.98], [7.904, 10.409, 17.591], [7.714, 7.011, 15.774], [5.053, 2.408, 21.226], [9.775, 4.809, 18.333], [8.004, 6.645, 18.058], [7.528, 7.931, 12.118], [3.832, 5.32, 13.109], [8.738, 8.961, 14.423], [5.519, 0.863, 16.514], [1.649, 5.647, 17.922], [2.665, 5.205, 19.309], [5.532, 3.432, 15.233], [2.377, 2.191, 17.436], [1.991, 5.334, 21.005], [9.594, 2.407, 22.676], [9.766, 2.29, 18.43], [3.129, 1.126, 15.24], [9.855, 7.291, 19.971], [6.127, 8.809, 16.354], [4.646, 5.537, 15.187], [3.955, 9.444, 15.597]]}, "structure_after_r2SCAN": {"cell_angstrom": [10.5, 10.5, 33.0], "elements": "Si O O Si Si Si Si O O Si Si O Si O O O O O O Si O O Si O O O O Si O Si O Si O O O O O O Si O O O Si O Si O Si Si O Si O Si Si O O Si O O O O O O O Si O Si O O O O O O O O O O Hf O O O O O O Hf Hf O Hf Hf Hf Hf O Hf O O Hf Hf Hf O O O O O O Hf Hf O O O O O O O Hf O O Hf O O O O O Hf O Hf O O O O O O O Hf O Hf O Hf Hf O O O Hf O Hf Hf O W O O O O La O O O O La O O W W W O O La La La O O O O O O W O O O O O O O O W La", "tags": "111001111100101010001101100110101000101010111000011100101001101101110101111211211211111112111211211121221121112122111221211122121221121121112211111111111111111111111111111111111111111", "positions_angstrom": [[0.06, 10.583, 11.222], [3.573, 4.58, 10.637], [5.492, 0.619, 14.206], [3.596, 3.694, 6.673], [5.059, 10.08, 8.493], [6.515, 2.334, 12.09], [10.113, 4.428, 15.04], [9.864, 9.348, 11.996], [10.302, 1.447, 12.075], [0.466, 6.245, 12.993], [6.963, 6.134, 8.26], [6.933, 4.547, 8.551], [8.888, 8.421, 12.895], [4.485, 0.013, 5.282], [5.104, 3.14, 12.216], [4.47, 0.942, 7.797], [1.663, 10.38, 10.9], [0.477, 1.61, 7.94], [4.698, 9.013, 7.345], [1.615, 8.083, 7.132], [9.545, 3.437, 13.853], [10.28, 6.128, 9.37], [4.222, 6.594, 6.626], [5.712, 5.852, 11.527], [9.344, 3.823, 9.834], [10.227, 4.294, 7.282], [6.672, 10.283, 8.659], [5.217, 10.548, 12.736], [1.375, 2.419, 13.998], [5.058, 1.201, 6.279], [7.192, 2.384, 13.541], [3.952, 9.093, 5.881], [9.914, 0.096, 9.743], [4.401, 7.62, 5.345], [2.312, 8.982, 5.922], [0.42, 6.954, 7.059], [0.719, 5.412, 14.336], [8.428, 6.353, 7.558], [3.03, 3.531, 9.523], [5.656, 6.439, 7.368], [9.521, 6.96, 13.192], [4.059, 3.789, 8.22], [3.144, 0.518, 10.713], [3.138, 1.992, 10.047], [7.813, 3.461, 9.445], [4.502, 2.638, 5.829], [7.608, 0.792, 7.76], [0.862, 3.185, 7.757], [8.03, 2.126, 8.632], [7.104, 6.68, 11.149], [1.517, 7.372, 12.625], [9.764, 5.188, 10.584], [9.959, 5.845, 7.798], [2.048, 3.235, 6.657], [8.328, 5.658, 11.172], [10.395, 0.1, 8.194], [6.845, 7.085, 9.585], [1.39, 3.783, 9.184], [3.802, 5.15, 6.024], [4.124, 9.961, 9.844], [3.738, 0.519, 12.204], [8.996, 0.065, 7.331], [9.05, 5.278, 15.874], [4.622, 4.621, 11.902], [0.916, 9.347, 7.933], [10.355, 2.048, 13.604], [7.149, 3.102, 10.85], [6.262, 0.765, 11.704], [6.688, 1.162, 6.444], [0.344, 5.167, 11.752], [2.917, 7.122, 7.54], [5.098, 8.978, 12.963], [3.605, 0.111, 23.563], [9.506, 4.778, 20.874], [0.51, 6.816, 22.876], [6.571, 0.346, 27.713], [8.729, 8.609, 18.872], [6.599, 8.816, 19.15], [8.501, 6.123, 26.072], [9.491, 8.636, 16.892], [1.127, 3.878, 23.219], [9.765, 4.082, 25.331], [8.984, 10.269, 19.887], [3.419, 9.118, 19.95], [7.709, 2.206, 18.604], [0.274, 1.503, 20.844], [2.102, 0.505, 21.867], [2.443, 7.113, 22.464], [0.05, 2.473, 24.462], [5.099, 5.923, 26.582], [6.07, 6.069, 24.743], [5.417, 2.43, 24.8], [8.623, 5.318, 23.207], [3.412, 9.514, 26.54], [5.309, 9.762, 22.805], [10.149, 6.021, 24.732], [7.438, 7.701, 25.366], [3.955, 2.78, 23.441], [2.004, 10.496, 19.501], [4.566, 7.976, 21.715], [6.484, 4.924, 27.556], [3.124, 4.364, 15.602], [0.204, 7.624, 25.836], [5.331, 9.965, 26.522], [9.178, 6.818, 21.878], [6.229, 8.294, 23.749], [7.245, 2.789, 25.623], [3.096, 7.949, 24.088], [6.085, 4.805, 21.436], [3.788, 5.602, 22.974], [1.823, 2.586, 25.457], [2.562, 2.353, 21.208], [2.576, 0.658, 25.285], [5.897, 7.994, 26.692], [1.176, 9.294, 15.135], [5.668, 6.498, 22.786], [6.52, 2.73, 23.054], [6.217, 0.378, 24.905], [4.457, 4.21, 25.559], [6.098, 6.048, 14.304], [3.345, 6.654, 27.084], [2.829, 4.21, 24.39], [7.764, 2.388, 20.6], [8.73, 0.668, 21.628], [8.38, 9.38, 25.984], [9.724, 0.914, 25.428], [0.345, 0.426, 17.091], [8.736, 2.51, 27.662], [7.254, 7.031, 21.392], [1.672, 5.749, 25.05], [4.292, 1.4, 26.109], [0.618, 3.497, 21.376], [4.026, 4.365, 19.168], [8.014, 1.039, 26.543], [9.658, 9.948, 22.827], [9.994, 9.41, 24.761], [8.138, 4.166, 26.757], [8.92, 7.705, 23.906], [1.225, 0.975, 23.559], [2.055, 8.866, 21.464], [2.295, 7.782, 25.84], [1.29, 9.713, 25.588], [7.851, 3.828, 22.122], [0.931, 1.611, 18.864], [3.443, 6.994, 19.45], [6.093, 10.127, 17.979], [5.185, 6.048, 16.792], [4.167, 10.566, 21.09], [7.321, 4.123, 18.542], [7.72, 2.407, 16.243], [3.623, 7.463, 12.303], [4.188, 9.618, 18.054], [9.798, 0.878, 14.6], [3.69, 7.217, 14.834], [5.898, 1.125, 19.053], [6.077, 6.005, 19.319], [0.444, 3.525, 16.118], [1.218, 3.704, 19.373], [6.296, 2.143, 15.272], [2.23, 2.798, 15.721], [10.201, 9.948, 15.765], [6.818, 0.156, 21.975], [7.808, 10.629, 17.57], [7.627, 7.181, 15.792], [4.88, 2.563, 21.214], [9.673, 4.977, 18.355], [7.922, 6.818, 18.053], [7.519, 7.982, 12.038], [3.835, 5.239, 13.145], [8.687, 9.023, 14.385], [5.465, 1.111, 16.556], [1.515, 5.814, 17.924], [2.537, 5.361, 19.306], [5.441, 3.679, 15.262], [2.29, 2.33, 17.445], [1.854, 5.475, 21.003], [9.411, 2.535, 22.677], [9.637, 2.461, 18.442], [3.206, 1.397, 15.238], [9.771, 7.424, 19.99], [6.049, 9.015, 16.38], [4.588, 5.671, 15.176], [3.923, 9.674, 15.666]]}, "run_times": ["melt and quench of 2 cells with the learned potential PET-MAD, 64 runs (183 atoms): 2,870 to 6,989 s each on 4 vCPUs (AMD EPYC, Intel Xeon).", "r²SCAN relaxation, 127 runs (183 atoms): 169 to 1,057 s each on 16 vCPUs (AMD EPYC, Intel Xeon).", "HSE06 single point, 3 runs (183 atoms): 567 to 1,254 s each on 16 vCPUs (AMD EPYC, Intel Xeon)."]}